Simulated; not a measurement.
{"formula": "Rb2TlGaBr4", "space_group": "P2/m", "property": "electric field gradients and quadrupole couplings", "method": {"name": "r²SCAN+rVV10", "program": "dft", "known_error": "In our tests on 74 crystals, 83 quadrupole couplings of various elements lay typically 10% from the measured ones, and within 25% four times in five, though small ones can be far off."}, "notes": ["The gradients are for atoms at rest. Vzz is the tensor's principal value of largest size. A coupling is the size of eQVzz/h, for the isotope's tabulated quadrupole moment Q (Stone, IAEA, INDC(NDS)-0833, 2021). A site's number counts its element's sites in the structure's order.", "Spin–orbit coupling is left out, which can move the gradients at and beside Tl. In our tests it moved some heavy elements' by next to nothing, and Bi's in Bi₂Se₃ by over half.", "We haven't compared a gradient at Tl with measurement, so the known error doesn't cover it.", "The remaining notes are on the crystal's structure and ground state.", "Without spin–orbit coupling, the gap in r²SCAN+rVV10 of a halide of Tl or Pb is typically about 10% too narrow."], "values": {"sites": {"Rb1": {"Vzz_1e21_V_per_m2": -0.96, "asymmetry": 0.6, "isotope": "87Rb", "quadrupole_coupling_size_MHz": 3.09, "highest_NQR_line_MHz": 1.63}, "Rb2": {"Vzz_1e21_V_per_m2": -1.37, "asymmetry": 0.59, "isotope": "87Rb", "quadrupole_coupling_size_MHz": 4.43, "highest_NQR_line_MHz": 2.34}, "Tl": {"Vzz_1e21_V_per_m2": 2.21, "asymmetry": 0.57}, "Ga": {"Vzz_1e21_V_per_m2": 0.31, "asymmetry": 0.1, "isotope": "69Ga", "quadrupole_coupling_size_MHz": 1.3, "highest_NQR_line_MHz": 0.65}, "Br1": {"Vzz_1e21_V_per_m2": 2.07, "asymmetry": 0.13, "Vzz_axis": "along its bonds to Ga and Rb", "isotope": "79Br", "quadrupole_coupling_size_MHz": 15.4, "highest_NQR_line_MHz": 7.74}, "Br2": {"Vzz_1e21_V_per_m2": -2.02, "asymmetry": 0.25, "Vzz_axis": "along its bonds to Rb and Tl", "isotope": "79Br", "quadrupole_coupling_size_MHz": 15.1, "highest_NQR_line_MHz": 7.62}}}, "structure": {"cell": {"a": 8.099, "b": 4.703, "c": 8.151, "beta": 109.55}, "sites": [["Rb", "1a", 0, 0, 0], ["Rb", "1f", 0, 0.5, 0.5], ["Tl", "1e", 0.5, 0.5, 0], ["Ga", "1g", 0.5, 0, 0.5], ["Br", "2m", 0.263, 0, 0.7454], ["Br", "2n", 0.2683, 0.5, 0.2643]], "relaxed_in": "r²SCAN+rVV10", "starting_structure": "a calculated one from the Alexandria database"}, "ground_state": {"method": "r²SCAN+rVV10", "program": "dft", "energy_above_hull_meV_per_atom": 96, "magnetic_order": "none"}, "notes_on_the_results": {"notes": ["By Löwdin's projections, Br1's p orbital along the axis of Vzz holds 1.85 electrons, and the two across it 1.86 each on average; Br2's p orbital along the axis of Vzz holds 1.86 electrons, and the two across it 1.85 each on average. These counts move charge from anions to cations, so they compare only between sites with like neighbours, and to about 0.03 electron. In our tests an imbalance of under 0.2 electron followed the gradient poorly."]}, "run_times": {"this_property": ["r²SCAN+rVV10 single point with electric field gradients (8 atoms, 140 k-points): 21 s on 4 vCPUs (Intel Xeon).", "r²SCAN+rVV10 single point (8 atoms, 140 k-points): 25 s on 4 vCPUs (Intel Xeon).", "Together these used 3.1 vCPU-minutes."]}}